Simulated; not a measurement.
{"formula": "AgHBr3", "space_group": "P-1", "property": "relaxed structure and formation energy", "method": {"name": "r²SCAN+rVV10", "program": "dft", "known_error": "On layered crystals in our tests, it missed measured formation enthalpies by 0.08 eV per atom and volumes by 1.9% on average. Its competing phases and elements may have used any of our builds. Put on one zero, their energies agreed within 0.13 meV per atom in nine of ten, but about one magnetic run in fifty ended in another state."}, "notes": ["DFT took every step of the relaxation. No distortion of lower symmetry was looked for, except any that an order of spins or orbitals brings, so the crystal may be unstable against one.", "The hull is built from a list of measured and predicted phases of these elements, in the same method. Most of those were relaxed by a learned potential and then loosely by DFT, which in a few left the potential's cell as it was.", "In our tests the cohesive energies of 22 transition metals missed by 0.4 eV per atom on average, and a compound carries its elements' errors in proportion.", "The formation energy leaves out zero-point energy, which matters with so much hydrogen.", "A label such as Br1 counts that element's sites, in the structure's order.", "The formation energy is relative to fcc Ag, H₂ molecules and solid Br₂.", "Our list of phases has no other structure of this formula, so none was compared.", "The gap of a halide in r²SCAN+rVV10 is typically 25 to 35% too narrow, by our tests."], "caution": "Some of these results are doubtful; see the notes after them.", "values": {"formation_energy_eV_per_atom": -0.25, "energy_above_hull_meV_per_atom": 41, "cohesive_energy_eV_per_atom": 2.24, "band_gap_eV": 1.4, "gap_is_direct": false, "least_direct_gap_eV": 1.44, "density_g_per_cm3": 4.75, "volume_Å3_per_atom": 24.39, "magnetic_order": "none", "dimensions_of_bonding": 2, "is_polar": false, "nearest_neighbours_Å": {"H–Br": 1.46, "Ag–Br": 2.75}, "neighbours": {"Ag": "5 Br at 2.75 to 3.08 Å and 2 Ag at 2.95 Å", "H": "1 Br at 1.46 Å, facing 1 Br at 2.31 Å (Br–H···Br 171°)", "Br1": "1 H at 2.31 Å (bonded to another atom) and 1 Br at 2.37 Å", "Br2": "4 Ag (1 at 2.75, 2 at 2.78 and 1 at 2.85 Å)", "Br3": "1 H at 1.46 Å and 1 Ag at 3.08 Å"}, "lowest_mixture_of_other_formulas": [{"formula": "Ag3Br4", "space_group": "C2/m", "share_of_atoms": 0.467, "formation_energy_eV_per_atom": -0.397, "structure_is_by_analogy": true}, {"formula": "HBr", "space_group": "Cmc2_1", "share_of_atoms": 0.4, "formation_energy_eV_per_atom": -0.264, "structure_is_from": "the Materials Project"}, {"formula": "Br2", "share_of_atoms": 0.133}], "energy_above_that_mixture_meV_per_atom": 41}, "structure": {"cell": {"a": 4.154, "b": 5.026, "c": 12.325, "alpha": 73.7, "beta": 81.35, "gamma": 90.23}, "sites": [["Ag", "2i", 0.1178, 0.2195, 0.0447], ["H", "2i", 0.2244, 0.1923, 0.6717], ["Br", "2i", 0.0843, 0.6172, 0.5628], ["Br", "2i", 0.2943, 0.6713, 0.1156], ["Br", "2i", 0.3382, 0.9183, 0.723]], "relaxed_in": "r²SCAN+rVV10", "before_relaxation": {"source": "a calculated one from the Alexandria database", "space_group": "P-1", "cell": {"a": 4.616, "b": 4.846, "c": 15.579, "alpha": 84.7, "beta": 82.53, "gamma": 87.77}, "sites": [["Ag", "2i", 0.2452, 0.1988, 0.0019], ["H", "2i", 0.2234, 0.0178, 0.6891], ["Br", "2i", 0.0522, 0.7533, 0.4794], ["Br", "2i", 0.2154, 0.6819, 0.0945], ["Br", "2i", 0.4082, 0.8073, 0.7266]]}}, "notes_on_the_results": {"notes": ["The crystal's relaxation moved far from the starting structure.", "Through its 5 Br, Ag shares edges with 4 Ag, and corners with 4 Ag (Ag–Br–Ag 96 to 129°).", "The strongest bonds, judged by their lengths, form layers and separate Br₂ groups, and the shortest contact between those is H–Br at 2.31 Å. Between atoms other than H it is Br–Br at 3.10 Å.", "Started from a learned potential's guess instead, DFT relaxes the crystal into another form, which isn't clearly lower.", "No moments survive from a start with parallel spins.", "The band gap is indirect, from the zone-boundary point k = (0, 0, 0.5) to the zone-boundary point k = (0.5, 0, 0.5). The least direct gap lies at the zone-boundary point k = (0, 0, 0.5). Here k is in the reciprocal axes of the conventional cell."]}, "run_times": {"relaxation_and_ground_state": ["The learned potential PET-MAD, first guess at the structure, which DFT may not use (10 atoms): 13 s on 4 vCPUs (AMD EPYC).", "r²SCAN+rVV10 single point, 10 runs: from 7 s (10 atoms, 32 k-points, spin-polarised) to 25 s (10 atoms, 72 k-points, spin-polarised, light settings) on 16 vCPUs (Intel Xeon), summing to 2.3 min.", "r²SCAN+rVV10 single point, 2 runs (10 atoms, light settings): 30 s (72 k-points) and 34 s (80 k-points) on 4 vCPUs (Intel Xeon).", "r²SCAN+rVV10 relaxation, 10 runs (10 atoms): from 9 s (50 k-points, 2 steps) to 1.8 min (168 k-points, spin-polarised, 13 steps) on 16 vCPUs (Intel Xeon), summing to 7.5 min.", "r²SCAN+rVV10 single point with band energies, 2 runs (10 atoms, 50 k-points): 12 s (bands at 156 k-points) and 12 s (bands at 75 k-points) on 16 vCPUs (Intel Xeon).", "Together these used 2.8 vCPU-hours."]}}